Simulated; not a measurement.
{"material": "amorphous SiO₂/largely crystalline HfO₂ with an oxide layer of 50% Sc and 50% Te", "family": "dipole layers between amorphous silica and largely crystalline hafnia", "design": {"dopant": "Sc", "codopant": "Te", "share": 50}, "added_cations_1e14_per_cm2": {"Sc": 3.63, "Te": 3.63}, "method": "Learned potentials made this structure. NEP89 quenched the two films, and PET-MAD relaxed them, and then, with every mass set to 25 u, melted the middle of the stack at 5000 K, held it at 3200 K for 4.5 ps, cooled it to 1400 K in 9 ps and then to 100 K, and relaxed it. r²SCAN at 500 eV (PAW, Γ point, dipole correction) then relaxed it for up to 12 steps, towards 0.12 eV/Å. Atoms tagged 0 stayed where the potentials put them, and those tagged 2 moved as one body. The undoped stacks' and crystalline oxides' values were calculated beforehand in the DFT code, with the same PAW files. A threshold shift is the vacuum step of a blank, which is the same stack with a layer of HfO₂, less this stack's.", "check_against_measurements": "This method missed its check: for six elements, differences between mean shifts were 0.32 V off, where 0.25 was allowed and predicting no change gives 0.44. That supports a large change's direction, and not its size. The other quantities are unchecked. Measured with Sc alone, in other stacks: −0.05 V for a whole film of its oxide, with fixed charge taken out (Adachi et al., ECS Transactions 11(4), 157, 2007). No measured shift was compared for Te.", "limits": "There is no silicon channel, gate metal or fixed charge, and the layer was put at the interface by hand. The potentials have no explicit long-range electrostatics. PET-MAD's energies favour large dipoles more than r²SCAN's do, so it probably exaggerates differences between layers. The slab's free faces can set its gap. The melt's height is fixed by an assumed volume for each oxide, which the added thickness mostly repeats.", "note": "This is one small glass. Its step scatters from glass to glass by 0.6 to 1.2 V, depending on the layer, so only the mean of many is a prediction. A state's shares are as the DFT code divides it among the atoms, and another division would give other shares.", "zero_of_the_shifts": "The blank only adds HfO₂ to HfO₂, which should shift nothing, yet its vacuum step lies 0.26 ± 0.05 V from that of the stack with no layer, for an unknown cause. So the zero of these shifts is unsure by about that much, and those from the blank were mostly more negative than the measured ones.", "threshold_shift_of_all_cells_V": {"mean": -0.511, "standard_error": 0.065, "cells": 126, "mean_from_the_stack_with_no_layer": -0.248}, "r2SCAN": {"vacuum_step_hafnia_less_silica_eV": -0.953, "slab_gap_eV": 3.86, "highest_filled_state_shares": {"Si": 0.0, "O": 0.93, "Hf": 0.07, "Sc": 0.0, "Te": 0.0}, "lowest_empty_state_shares": {"Si": 0.01, "O": 0.43, "Hf": 0.15, "Sc": 0.07, "Te": 0.35}, "threshold_shift_V": -1.022, "largest_force_left_eV_per_angstrom": 0.114, "dopants": {"Sc": {"effective_coordination_number": 4.63, "oxygen_bond_angstrom": 2.059, "share_of_its_oxygens_on_Si": 0.22, "share_of_its_oxygens_on_Hf": 0.72}, "Te": {"effective_coordination_number": 3.06, "oxygen_bond_angstrom": 1.916, "share_of_its_oxygens_on_Si": 0.38, "share_of_its_oxygens_on_Hf": 0.38}}, "Si_O_Si_bridges": 41, "oxygens_on_one_Si": 14, "O_O_bonds": 0}, "structure_from_the_learned_potentials": {"cell_angstrom": [10.5, 10.5, 29.0], "elements": "Si Si O O O Si O Si Si O O Si O O Si O O O O O O Si O O Si Si Si Si O O O Si O O O O Si O Si O O O O O Si O O O Si O O Si O Si O O Si O O O Si O Si O O O O O Si O Si O O O O Hf O Hf O Hf O O Hf O Hf Hf O O Hf O O O Hf O Hf O Hf O O O Hf O Hf O Hf Hf O Hf O O O O O O O O O O O O Hf O O O O Hf Hf O O Hf O O O Hf Hf Hf O Hf O O Hf O O O O O Sc Sc O Te O O Sc O O Te O O O O O O Sc Te Te O", "tags": "0110110001000111101101101011110110011101111111001001001110100000110001002121111122221222211212122111112211122121112121212212121212222122211122111111111111111111111111", "positions_angstrom": [[5.265, 9.789, 6.066], [7.586, 5.74, 9.138], [1.563, 7.058, 12.321], [4.364, 3.748, 6.471], [8.648, 5.171, 10.248], [1.763, 5.501, 12.123], [2.082, 4.79, 7.122], [4.171, 7.804, 8.079], [0.012, 1.104, 6.793], [4.762, 10.322, 11.169], [4.382, 6.175, 7.799], [0.307, 8.926, 5.802], [2.952, 1.602, 7.276], [8.152, 1.904, 12.523], [9.166, 9.184, 10.934], [4.56, 2.469, 15.548], [7.209, 6.249, 12.739], [5.263, 8.869, 7.444], [9.8, 2.8, 10.682], [8.961, 0.268, 10.637], [6.665, 4.502, 8.592], [3.455, 9.669, 10.457], [1.797, 2.926, 9.025], [0.81, 10.486, 5.905], [8.546, 1.796, 10.97], [8.231, 9.89, 6.038], [1.323, 8.64, 12.567], [6.791, 7.318, 11.58], [2.207, 7.553, 16.883], [9.699, 5.987, 14.637], [0.596, 0.721, 8.291], [5.413, 2.722, 14.198], [9.631, 2.927, 14.423], [3.448, 6.298, 5.43], [4.139, 8.991, 5.14], [7.761, 8.613, 11.504], [2.099, 8.031, 18.421], [7.323, 2.319, 10.06], [2.056, 1.378, 8.609], [2.382, 9.372, 11.611], [9.441, 8.331, 9.586], [5.353, 1.486, 13.176], [6.664, 6.725, 10.061], [6.947, 3.175, 14.501], [10.025, 4.328, 10.168], [2.856, 2.566, 12.003], [1.498, 8.148, 5.01], [10.365, 4.466, 8.598], [8.205, 2.214, 14.123], [6.758, 9.815, 5.38], [2.825, 8.132, 7.221], [6.115, 3.23, 9.493], [8.307, 6.558, 7.891], [2.994, 7.885, 5.613], [3.86, 8.327, 9.594], [2.848, 0.36, 9.552], [3.958, 3.656, 11.838], [8.932, 0.849, 6.43], [10.311, 8.882, 12.02], [9.318, 9.075, 5.112], [3.603, 5.219, 6.691], [0.397, 2.699, 6.683], [4.455, 2.186, 7.078], [5.073, 0.924, 6.241], [5.127, 3.657, 10.705], [0.716, 4.949, 11.047], [5.297, 2.321, 8.477], [10.45, 8.149, 7.22], [1.056, 3.74, 7.791], [5.355, 7.789, 12.194], [9.045, 8.014, 8.049], [8.076, 9.159, 7.471], [2.127, 5.756, 23.93], [8.101, 7.612, 16.609], [9.122, 5.756, 23.926], [7.837, 9.689, 15.946], [5.216, 6.892, 19.158], [5.578, 8.854, 18.598], [7.256, 5.016, 18.155], [8.486, 3.35, 18.723], [9.116, 2.947, 23.986], [2.121, 0.505, 23.936], [0.373, 1.798, 23.564], [0.377, 0.544, 21.98], [7.126, 5.967, 19.918], [9.129, 9.635, 22.466], [9.127, 0.507, 23.938], [0.373, 3.27, 22.178], [3.874, 7.046, 23.562], [8.9, 2.621, 17.009], [0.785, 9.008, 18.692], [5.624, 8.196, 23.989], [7.459, 0.54, 19.862], [5.62, 0.505, 23.922], [0.26, 0.446, 19.785], [7.382, 0.539, 21.98], [2.125, 4.383, 22.459], [9.158, 9.675, 20.127], [3.414, 2.439, 18.232], [2.18, 4.408, 20.342], [7.889, 6.755, 14.7], [5.822, 9.876, 20.299], [9.12, 4.381, 22.46], [7.36, 5.792, 21.98], [9.202, 8.361, 18.272], [3.842, 5.345, 19.652], [8.921, 4.804, 20.334], [5.617, 4.386, 22.463], [2.127, 2.948, 23.987], [9.184, 1.761, 19.891], [2.124, 8.198, 23.988], [0.283, 0.53, 13.466], [10.022, 6.676, 18.624], [5.604, 4.642, 20.379], [7.379, 8.516, 22.177], [9.738, 9.624, 16.453], [5.62, 5.754, 23.941], [6.767, 2.226, 19.166], [3.862, 0.537, 21.975], [5.215, 8.151, 16.665], [5.625, 9.627, 22.459], [5.617, 2.946, 23.987], [7.904, 0.837, 14.903], [3.875, 8.512, 22.169], [2.555, 10.158, 16.381], [3.869, 1.796, 23.556], [3.523, 8.514, 15.536], [3.871, 3.26, 22.161], [4.928, 0.488, 17.723], [7.374, 7.045, 23.564], [0.377, 8.516, 22.167], [0.379, 5.793, 21.975], [7.367, 3.266, 22.168], [0.434, 5.367, 19.784], [0.377, 7.05, 23.558], [2.126, 9.634, 22.461], [3.879, 5.789, 21.978], [2.846, 0.465, 18.252], [6.167, 5.851, 15.165], [4.448, 9.642, 14.131], [7.37, 1.8, 23.558], [9.129, 8.196, 23.99], [0.903, 1.203, 17.994], [0.039, 3.842, 18.624], [3.336, 5.22, 11.754], [3.455, 8.953, 18.702], [0.333, 2.897, 16.837], [4.99, 6.1, 13.453], [1.604, 8.878, 14.164], [5.128, 2.47, 17.468], [1.468, 4.812, 13.588], [7.477, 7.796, 19.249], [0.845, 10.377, 15.372], [3.59, 6.786, 14.548], [4.788, 3.966, 13.295], [1.056, 6.043, 15.099], [1.11, 4.681, 16.306], [7.469, 8.627, 14.313], [1.424, 1.964, 15.25], [7.389, 9.97, 17.983], [2.164, 6.723, 19.395], [4.341, 4.846, 17.773], [5.726, 6.056, 17.105], [5.693, 10.083, 12.826], [0.821, 2.323, 13.46], [2.164, 0.211, 20.152]]}, "structure_after_r2SCAN": {"cell_angstrom": [10.5, 10.5, 29.0], "elements": "Si Si O O O Si O Si Si O O Si O O Si O O O O O O Si O O Si Si Si Si O O O Si O O O O Si O Si O O O O O Si O O O Si O O Si O Si O O Si O O O Si O Si O O O O O Si O Si O O O O Hf O Hf O Hf O O Hf O Hf Hf O O Hf O O O Hf O Hf O Hf O O O Hf O Hf O Hf Hf O Hf O O O O O O O O O O O O Hf O O O O Hf Hf O O Hf O O O Hf Hf Hf O Hf O O Hf O O O O O Sc Sc O Te O O Sc O O Te O O O O O O Sc Te Te O", "tags": "0110110001000111101101101011110110011101111111001001001110100000110001002121111122221222211212122111112211122121112121212212121212222122211122111111111111111111111111", "positions_angstrom": [[5.265, 9.789, 6.066], [7.573, 5.75, 9.132], [1.534, 7.121, 12.266], [4.364, 3.748, 6.471], [8.636, 5.19, 10.242], [1.758, 5.566, 12.083], [2.082, 4.79, 7.122], [4.171, 7.804, 8.079], [0.012, 1.104, 6.793], [4.805, 10.341, 11.089], [4.382, 6.175, 7.799], [0.307, 8.926, 5.802], [2.952, 1.602, 7.276], [8.117, 1.817, 12.46], [9.174, 9.22, 10.889], [4.585, 2.473, 15.454], [7.25, 6.301, 12.687], [5.263, 8.869, 7.444], [9.788, 2.825, 10.683], [8.989, 0.29, 10.53], [6.665, 4.502, 8.592], [3.475, 9.679, 10.434], [1.8, 2.926, 9.021], [0.81, 10.486, 5.905], [8.546, 1.795, 10.918], [8.231, 9.89, 6.038], [1.323, 8.703, 12.533], [6.803, 7.369, 11.543], [2.247, 7.664, 16.815], [9.728, 6.007, 14.667], [0.596, 0.721, 8.291], [5.404, 2.774, 14.098], [9.604, 3.009, 14.232], [3.448, 6.298, 5.43], [4.139, 8.991, 5.14], [7.758, 8.672, 11.442], [2.115, 8.161, 18.343], [7.32, 2.322, 10.025], [2.056, 1.378, 8.609], [2.413, 9.418, 11.602], [9.463, 8.321, 9.576], [5.336, 1.557, 13.051], [6.654, 6.757, 10.03], [6.941, 3.243, 14.359], [10.012, 4.35, 10.166], [2.848, 2.625, 11.918], [1.498, 8.148, 5.01], [10.365, 4.466, 8.598], [8.188, 2.251, 14.031], [6.758, 9.815, 5.38], [2.825, 8.132, 7.221], [6.112, 3.24, 9.483], [8.307, 6.558, 7.891], [2.994, 7.885, 5.613], [3.855, 8.321, 9.59], [2.859, 0.355, 9.526], [3.939, 3.725, 11.782], [8.932, 0.849, 6.43], [10.314, 8.954, 11.988], [9.318, 9.075, 5.112], [3.603, 5.219, 6.691], [0.397, 2.699, 6.683], [4.455, 2.186, 7.078], [5.073, 0.924, 6.241], [5.14, 3.715, 10.683], [0.696, 4.981, 11.041], [5.297, 2.321, 8.477], [10.45, 8.149, 7.22], [1.056, 3.74, 7.791], [5.374, 7.846, 12.167], [9.045, 8.014, 8.049], [8.076, 9.159, 7.471], [2.136, 5.918, 23.837], [8.088, 7.68, 16.546], [9.132, 5.918, 23.834], [7.805, 9.734, 15.871], [5.244, 7.01, 19.058], [5.607, 8.965, 18.532], [7.276, 5.128, 18.067], [8.524, 3.487, 18.6], [9.125, 3.109, 23.893], [2.131, 0.668, 23.843], [0.383, 1.96, 23.471], [0.387, 0.706, 21.888], [7.141, 6.08, 19.828], [9.138, 9.797, 22.374], [9.137, 0.669, 23.845], [0.382, 3.432, 22.085], [3.884, 7.208, 23.47], [8.992, 2.784, 16.889], [0.798, 9.13, 18.608], [5.633, 8.358, 23.897], [7.477, 0.673, 19.77], [5.629, 0.667, 23.83], [0.283, 0.573, 19.705], [7.392, 0.701, 21.887], [2.135, 4.545, 22.366], [9.17, 9.812, 20.041], [3.5, 2.549, 18.17], [2.194, 4.547, 20.255], [7.92, 6.804, 14.646], [5.826, 10.026, 20.204], [9.129, 4.543, 22.368], [7.37, 5.954, 21.888], [9.215, 8.475, 18.195], [3.852, 5.475, 19.565], [8.932, 4.934, 20.242], [5.627, 4.548, 22.37], [2.136, 3.11, 23.894], [9.195, 1.886, 19.768], [2.134, 8.36, 23.896], [0.257, 0.595, 13.419], [10.042, 6.792, 18.52], [5.613, 4.775, 20.288], [7.388, 8.678, 22.085], [9.718, 9.699, 16.379], [5.629, 5.916, 23.848], [6.789, 2.342, 19.013], [3.872, 0.699, 21.882], [5.267, 8.294, 16.574], [5.635, 9.789, 22.366], [5.626, 3.108, 23.894], [7.873, 0.925, 14.89], [3.885, 8.674, 22.077], [2.566, 10.269, 16.307], [3.879, 1.958, 23.464], [3.553, 8.626, 15.476], [3.881, 3.422, 22.069], [4.969, 0.59, 17.594], [7.383, 7.207, 23.472], [0.387, 8.678, 22.075], [0.388, 5.955, 21.883], [7.376, 3.428, 22.075], [0.452, 5.51, 19.71], [0.387, 7.212, 23.466], [2.136, 9.796, 22.368], [3.888, 5.951, 21.886], [2.88, 0.59, 18.176], [6.188, 5.925, 15.099], [4.455, 9.747, 14.047], [7.379, 1.962, 23.466], [9.139, 8.358, 23.897], [0.956, 1.317, 17.917], [0.078, 3.97, 18.57], [3.317, 5.285, 11.675], [3.475, 9.078, 18.616], [0.434, 3.02, 16.818], [5.004, 6.168, 13.416], [1.596, 8.952, 14.123], [5.19, 2.528, 17.356], [1.494, 4.894, 13.558], [7.496, 7.915, 19.188], [0.835, 10.467, 15.326], [3.612, 6.903, 14.484], [4.742, 4.031, 13.25], [1.088, 6.125, 15.05], [1.236, 4.79, 16.266], [7.524, 8.673, 14.226], [1.39, 2.061, 15.171], [7.406, 10.071, 17.912], [2.173, 6.868, 19.332], [4.337, 4.992, 17.692], [5.741, 6.162, 17.03], [5.708, 10.166, 12.754], [0.797, 2.377, 13.383], [2.184, 0.324, 20.066]]}, "run_times": ["melt and quench of 2 cells with the learned potential PET-MAD, 64 runs (166 atoms): 2,055 to 4,814 s each on 4 vCPUs (AMD EPYC, Intel Xeon).", "r²SCAN relaxation, 128 runs (166 atoms): 116 to 928 s each on 16 vCPUs (AMD EPYC, Intel Xeon).", "HSE06 single point, 4 runs (166 atoms): 445 to 542 s each on 16 vCPUs (AMD EPYC)."]}